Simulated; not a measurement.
{"formula": "K3MnCrO8", "space_group": "R3m", "property": "piezoelectric response", "method": {"name": "r²SCAN, from the Berry phases and stresses of strained cells, the Born charges and the vibrations at Γ, at 0 K", "program": "dft", "known_error": "In our tests of r²SCAN on three crystals like wurtzite, d₃₃ was 2 to 20% from the measured one, and a soft crystal's coefficients, or those whose electrons' and atoms' parts largely cancel, can be much further off."}, "notes": ["The coefficients are the independent ones of one domain, in Voigt's notation, with x along a and y in the plane of a and b. e is for a held strain, and d for a free crystal. Both change sign in the inverted crystal."], "caution": "Some of these results are doubtful; see the notes after them.", "values": {"largest_longitudinal_e_C_per_m2": 0.1, "largest_longitudinal_d_pC_per_N": null, "largest_shear_d_pC_per_N": null, "size_of_hydrostatic_d_pC_per_N": 2.1, "largest_longitudinal_g_mV_m_per_N": 24.8, "largest_thickness_coupling_k2_percent": 0.3, "largest_shear_thickness_coupling_k2_percent": 0.2, "largest_clamped_film_e31f_C_per_m2": 0.09, "largest_harvesting_figure_GPa": 0.11, "e_C_per_m2": {"e15": -0.04, "e22": 0.03, "e31": 0.05, "e33": 0.1}, "d_pC_per_N": null, "elastic_constants_GPa": {"C11": 48.5, "C12": 20.7, "C13": 19.1, "C33": 66.0, "C44": 16.1, "C14": -1.3}}, "structure": {"cell": {"a": 5.755, "c": 21.16}, "sites": [["K", "3a", 0, 0, 0], ["K", "3a", 0, 0, 0.1935], ["K", "3a", 0, 0, 0.4054], ["Mn", "3a", 0, 0, 0.6066], ["Cr", "3a", 0, 0, 0.7921], ["O", "3a", 0, 0, 0.5316], ["O", "3a", 0, 0, 0.8696], ["O", "9b", 0.1547, 0.8453, 0.7653], ["O", "9b", 0.1821, 0.8179, 0.2984]], "relaxed_in": "r²SCAN", "starting_structure": "a calculated one from the Materials Project"}, "ground_state": {"method": "r²SCAN", "program": "dft", "energy_above_hull_meV_per_atom": 8, "magnetic_order": "none"}, "notes_on_the_results": {"notes": ["Strain coefficients, for a free crystal, as calculated but too unsure to count: d₁₅ = −2.8, d₂₂ = 1.3, d₃₁ = 0.4 and d₃₃ = 1.3 pC/N.", "The longitudinal e is largest in size along c, at +0.10 C/m². Of that, −0.08 comes from the electrons with the atoms held, and +0.18 from the atoms' shifts, to which the vibration at 929 cm⁻¹ (75% O and 25% Cr, by kinetic energy) gives +0.25.", "A plate's most nearly longitudinal thickness vibration has a coupling k² of up to 0.3%, with the plate's normal along c. Along it, the static permittivity with the cell held is 5.7, and the stiffness against stretching is 66 GPa. A shear thickness vibration's k² is up to 0.2%, with the normal along a. Its motion is along (x, y, z) = (0.00, 0.91, 0.41), with an e of 0.05 C/m² in size and a stiffness at zero field of 13.3 GPa. The static permittivity along that normal is 8.5.", "In a film that its substrate holds in the plane, the transverse coefficient e₃₁,f, which is the charge on its faces for a stretch in the plane, is up to 0.09 C/m² in size, with the film's normal along (x, y, z) = (0.83, 0.00, 0.56). With that normal, e₃₁,f is +0.09 C/m² for a stretch along (x, y, z) = (−0.53, 0.28, 0.80), against +0.02 for one across that. Of the +0.09, −0.07 comes from the electrons with the atoms held, and +0.16 from the atoms' shifts, to which the vibration at 904 cm⁻¹ (66% O and 34% Cr, by kinetic energy) gives +0.20. The harvesting figure e₃₁,f²/ε is up to 0.11 GPa, with the normal along (x, y, z) = (0.32, 0.73, 0.61), where e₃₁,f is 0.08 C/m² in size and the film's relative permittivity is 7.4.", "The strain coefficients d are too unsure to count one by one, since together they would change by more than a quarter with C₁₁, C₂₂, … C₆₆ each 1 GPa stiffer and the vibrations stiffer by their likely error. Most of that change comes from the vibrations, the lowest of which is at 48 cm⁻¹. So stiffened, the largest longitudinal d would be 1.2 pC/N and the largest shear coefficient would be 2.3 pC/N. A plate's largest voltage coefficient g is less sensitive, and is 24.8 mV m/N in size, with the field along c. The hydrostatic coefficient, which is the polarisation that an equal pressure on all sides gives, is less sensitive, and is 2.1 pC/N in size. For a field along the polar axis, in whichever sense gives the larger result, the least of the three principal strain coefficients is 0.4 pC/N. That is no further from zero than its error of 0.8 pC/N, so its sign isn't settled.", "Those oversensitive figures came out as follows: the largest longitudinal d 1.7 pC/N and the largest shear coefficient 3.8 pC/N.", "The remaining notes are on the crystal's structure and ground state.", "At its size, the gap in r²SCAN is typically 20 to 40% too narrow, by our tests, and can be under half the real one."]}, "run_times": {"this_property": ["r²SCAN DFPT Γ-point phonons, permittivity and Born charges with their ground state (13 atoms, 128 k-points, further k-points of its own for the field's response): 52 s on 16 vCPUs (AMD EPYC).", "r²SCAN single point with Berry-phase polarisation, 5 runs (13 atoms, 6×6×6 k-mesh): 21 to 35 s each on 4 vCPUs (AMD EPYC), summing to 2.6 min.", "Together these used 24 vCPU-minutes."]}}